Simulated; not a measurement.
{"formula": "Y4CoAg", "space_group": "C2/c", "property": "relaxed structure and formation energy", "method": {"name": "r²SCAN", "program": "dft", "known_error": "On magnetic metals in our tests, it missed measured formation enthalpies by 0.08 eV per atom and volumes by 2% on average. Its competing phases and elements may have used any of our builds. Put on one zero, their energies agreed within 0.13 meV per atom in nine of ten, but about one magnetic run in fifty ended in another state."}, "notes": ["A learned potential took the relaxation's first steps, and DFT finished it. No distortion of lower symmetry was looked for, except any that an order of spins or orbitals brings, so the crystal may be unstable against one.", "The hull is built from a list of measured and predicted phases of these elements, in the same method. Most of those were relaxed by a learned potential and then loosely by DFT, which in a few left the potential's cell as it was.", "In our tests the cohesive energies of 22 transition metals missed by 0.4 eV per atom on average, and a compound carries its elements' errors in proportion.", "The states at the Fermi level are averaged over about 0.1 eV.", "A label such as Y1 counts that element's sites, in the structure's order.", "The formation energy is relative to hcp Y (ferromagnetic in r²SCAN, unlike the real metal; the moments lower that metal by about 40 meV per Y atom), ferromagnetic fcc Co (lower in r²SCAN than its usual form) and fcc Ag.", "r²SCAN puts the magnetic metals Cr, Fe and Co too low in energy beside many of their compounds, so one that has been made can seem unstable, most of all where that element is among its competing phases. In our tests, the formation energies of CoSb, Co₂P, Zr₂Co, HfCo₂, FeGe, FeSi and Cr₃Si lay about 0.1 to 0.2 eV per atom above measured ones, but those of Pt's alloys with Cr or Fe (CrPt₃, FePt, FePt₃ and Fe₃Pt) lay about as far below.", "r²SCAN can give a metal moments that are too large, or that the real one lacks, and can choose the wrong order."], "caution": "Some of these results are doubtful; see the notes after them.", "structure": {"cell": {"a": 8.448, "b": 12.363, "c": 6.206, "beta": 104.81}, "sites": [["Y", "8f", 0.1001, 0.1708, 0.0354], ["Y", "8f", 0.21, 0.4207, 0.4147], ["Co", "4e", 0, 0.0027, 0.25], ["Ag", "4e", 0, 0.6287, 0.25]], "relaxed_in": "r²SCAN", "before_relaxation": {"source": "a calculated one from the Alexandria database", "space_group": "C2/c", "cell": {"a": 8.559, "b": 12.297, "c": 6.113, "beta": 104.82}, "sites": [["Y", "8f", 0.1012, 0.1663, 0.0359], ["Y", "8f", 0.2058, 0.4175, 0.4095], ["Co", "4e", 0, 0.0016, 0.25], ["Ag", "4e", 0, 0.6292, 0.25]]}}, "values": {"formation_energy_eV_per_atom": -0.117, "energy_above_hull_meV_per_atom": 32, "cohesive_energy_eV_per_atom": 4.13, "band_gap_eV": 0.0, "states_at_fermi_level_per_eV_per_atom": 0.75, "unenhanced_sommerfeld_coefficient_mJ_per_K2_per_mol_of_atoms": 1.76, "density_g_per_cm3": 5.54, "volume_Å3_per_atom": 26.11, "magnetic_order": "antiferromagnetic", "kind_of_order_is_decided_in_this_method": true, "net_moment_μB_per_formula_unit": 0.0, "dimensions_of_bonding": 3, "is_polar": false, "nearest_neighbours_Å": {"Y–Co": 2.72, "Y–Ag": 3.04}, "neighbours": {"Y1": "2 Co at 2.72 and 2.77 Å, 2 Ag at 3.04 and 3.34 Å and 7 Y at 3.32 to 3.74 Å", "Y2": "2 Co at 2.94 and 3.06 Å, 2 Ag at 3.12 and 3.14 Å and 7 Y at 3.38 to 3.74 Å", "Co": "8 Y at 2.72 to 3.06 Å and 2 Co at 3.10 Å", "Ag": "8 Y at 3.04 to 3.34 Å"}, "lowest_mixture_of_other_formulas": [{"formula": "Y2Ag", "space_group": "Pnma", "share_of_atoms": 0.5, "formation_energy_eV_per_atom": -0.221, "structure_is_by_analogy": true}, {"formula": "YCo", "space_group": "R-3m", "share_of_atoms": 0.333, "formation_energy_eV_per_atom": -0.116, "structure_is_from": "the Materials Project"}, {"formula": "Y", "share_of_atoms": 0.167}], "energy_above_that_mixture_meV_per_atom": 32}, "notes_on_the_results": {"notes": ["Another structure of this formula, one from Alexandria in space group F-43m, lies 11 meV per atom below the crystal. That structure has a formation energy of −0.128 eV per atom and 24.7 Å³ per atom, and is listed with 24 atoms in its primitive cell. On its own mesh of k-points, that structure's gap is zero in r²SCAN."]}, "run_times": {"relaxation_and_ground_state": ["The learned potential PET-OMat, first guess at the structure, which DFT may not use (12 atoms): 10 s on 4 vCPUs (AMD EPYC).", "r²SCAN single point, 2 runs (12 atoms): 33 s (120 k-points, light settings) and 49 s (30 k-points, spin-polarised) on 4 vCPUs (Intel Xeon).", "r²SCAN single point, 14 runs (spin-polarised): from 20 s (24 atoms, 60 k-points, light settings) to 3.1 min (24 atoms, 144 k-points) on 16 vCPUs, summing to 17 min.", "r²SCAN relaxation, 2 runs (spin-polarised): 60 s (24 atoms, 60 k-points, 5 steps) and 2.2 min (12 atoms, 150 k-points, 9 steps) on 16 vCPUs (Intel Xeon).", "r²SCAN single point with band energies (24 atoms, 144 k-points, bands at 135 k-points, spin-polarised): 3.4 min on 16 vCPUs (Intel Xeon).", "Together these used 6.3 vCPU-hours."]}}